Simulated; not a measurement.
{"material": "amorphous Ta₆₀La₂₃Al₁₇ oxide", "nominal_atomic_percent": {"Al": 5.48, "La": 7.42, "O": 67.74, "Ta": 19.35}, "how_its_cells_were_made": "The learned potential PET-MAD-S 1.6 cooled 6 melts of about 99 atoms (starting temperature 3900 to 4400 K) at 85 to 97 K/ps, with its pressure corrected to DFT's, to 45% of their starting temperature, and then to 300 K in a few ps. VASP, in r²SCAN+rVV10 without spin, then relaxed each glass's atoms and volume at 0 K. Springs kept the hot anions from pairing. So fast a quench leaves more disorder than a real glass has, and the composition may really crystallise or unmix.", "cell": "Number 1 of 6. One cell's values scatter about the glass's.", "atoms_in_the_cell": {"Al": 6, "La": 7, "O": 67, "Ta": 19}, "structure": {"method": "A learned potential's quench, last relaxed in r²SCAN+rVV10 by our DFT code.", "cubic_cell_side_angstrom": 11.017, "positions_angstrom": {"Al": [[8.04, 9.44, 2.75], [0.91, 6.46, 0.45], [0.45, 4.83, 9.23], [5.46, 10.61, 6.06], [0.84, 1.86, 10.5], [2.16, 3.25, 4.88]], "La": [[6.26, 9.8, 10.27], [4.03, 5.96, 10.68], [9.5, 0.78, 4.34], [2.91, 7.31, 3.78], [9.38, 7.65, 8.79], [8.96, 5.82, 1.42], [5.3, 2.83, 8.21]], "O": [[0.85, 3.04, 9.18], [4.78, 0.11, 4.52], [7.34, 10.84, 3.65], [2.02, 9.13, 2.5], [6.06, 8.96, 5.88], [8.95, 10.78, 6.29], [7.64, 3.57, 1.73], [8.45, 8.88, 10.66], [4.12, 10.32, 7.19], [3.87, 3.84, 0.9], [8.92, 2.61, 5.85], [9.29, 6.26, 3.65], [0.49, 10.21, 0.77], [7.43, 4.94, 5.18], [5.14, 6.24, 6.31], [10.09, 5.51, 5.94], [5.15, 6.4, 3.67], [3.08, 4.71, 5.45], [7.94, 0.61, 0.44], [1.56, 0.57, 9.53], [10.85, 7.61, 1.42], [10.79, 9.47, 9.57], [0.98, 2.95, 6.15], [8.42, 7.59, 6.3], [3.06, 1.85, 7.91], [10.21, 1.52, 7.89], [9.45, 9.0, 3.94], [4.71, 8.83, 3.06], [7.44, 5.42, 7.71], [2.74, 7.49, 6.52], [5.25, 3.4, 6.03], [7.74, 2.9, 8.11], [5.89, 5.61, 1.39], [6.32, 3.8, 10.32], [1.41, 5.42, 7.82], [2.55, 1.6, 4.48], [8.36, 10.89, 9.08], [1.53, 2.41, 0.93], [1.79, 3.94, 3.36], [1.21, 0.04, 6.79], [2.57, 9.53, 5.03], [9.2, 3.74, 10.75], [3.63, 0.16, 2.21], [0.57, 10.88, 3.57], [2.0, 7.71, 10.71], [0.56, 7.73, 4.11], [6.59, 8.08, 8.49], [9.75, 4.59, 8.34], [5.26, 3.78, 3.35], [1.79, 5.02, 10.56], [2.52, 6.14, 1.69], [2.2, 9.3, 8.49], [7.96, 6.15, 10.24], [0.01, 8.3, 6.68], [3.46, 10.11, 10.46], [5.05, 0.76, 9.37], [9.43, 10.05, 1.81], [10.22, 1.3, 10.77], [10.75, 6.3, 10.06], [6.49, 9.72, 1.61], [9.78, 2.06, 2.4], [6.48, 0.75, 6.94], [4.1, 5.08, 8.46], [0.16, 4.99, 1.43], [5.16, 7.88, 0.35], [7.61, 7.72, 2.44], [5.76, 1.63, 1.85]], "Ta": [[8.78, 4.34, 6.58], [9.59, 10.38, 10.85], [5.51, 10.99, 2.74], [5.6, 4.82, 4.93], [1.65, 9.48, 10.43], [1.87, 4.15, 1.53], [3.43, 0.13, 8.72], [8.34, 0.94, 7.54], [7.94, 4.48, 9.48], [5.67, 3.63, 1.54], [5.77, 7.55, 2.13], [3.03, 5.71, 7.06], [2.52, 10.93, 3.71], [6.59, 7.46, 6.79], [8.79, 2.21, 0.91], [1.63, 9.17, 6.69], [9.91, 7.26, 4.99], [0.98, 1.81, 7.6], [0.11, 9.07, 2.6]]}}, "density": {"method": "The volume that VASP's r²SCAN+rVV10 gave after the learned potential's quench.", "known_error": "It was 4% from the measured density (root mean square) in 45 oxide glasses and dense films.", "g_per_cm3": 7.01}, "thermal_conductivity": {"method": "Calculated by the harmonic theory of Allen and Feldman, in r²SCAN+rVV10 without spin, by our plane-wave PAW DFT code. That relaxed the cell's atoms again at its volume, to 0.003 eV/Å, and found its force constants by perturbation theory, at 500 eV and Γ. They were interpolated to 4×4×4 wavevectors, with the long-ranged forces of the Born charges. A mode's diffusivity sums its couplings to the others by the heat flux, and we gave that sum's delta function a Gaussian's standard deviation of 1.1 meV, which is four spacings of the lower half of the modes. The modes have Bose–Einstein statistics, and the structure is frozen at every temperature. Anharmonicity, the long free paths of sound waves, any electrons' heat and a film's interfaces are left out.", "known_error": "It usually reads low, and it failed its check on films. For about 55 bulk oxide glasses at room temperature, it gave a median 0.8 of the measured value, and 0.65 to 1.1 for eight in ten. About a quarter of those were measured as diffusivities, which we multiplied by our own heat capacities. For 19 oxide and nitride films the median was 0.8 too, but that range was 0.5 to 1.6, and it predicted the changes between one laboratory's films no better than assuming none. In–Zn and In–Ga–Zn oxides read 0.45 to 0.75, and no oxide of Hf or Zr could be checked. Other temperatures are nearly unchecked, and the cold values can be much lower still, as Si₃N₄'s was at 100 K.", "at_300_k_w_per_m_k": 0.723, "along_x_y_and_z_at_300_k_w_per_m_k": [0.73, 0.731, 0.71], "by_temperature_w_per_m_k": {"100 K": 0.373, "150 K": 0.505, "200 K": 0.601, "250 K": 0.672, "300 K": 0.723, "400 K": 0.791, "500 K": 0.83, "600 K": 0.854}}, "dielectric_response": {"method": "Perturbation theory in r²SCAN+rVV10 by our DFT code, on a shifted 2×2×2 mesh, with the ions' part from the harmonic modes at Γ. One soft mode can dominate that part in a cell.", "known_error": "These weren't themselves checked against measurements. In 356 oxide cells both constants were a median 2% above those of a method in VASP, whose static constant erred by about 25% against measured oxides. That one was 1.6 to 1.8 times too high for five of nine films with much La or Zr, and only 0.4 to 0.6 of the four highest measured constants, those of Nb₂O₅, SrTa₂O₆, LaLuO₃ and a bismuth borate.", "electronic_dielectric_constant": 4.05, "static_dielectric_constant": 18.9, "mean_born_charges_e": {"Al": 3.23, "La": 4.4, "O": -2.35, "Ta": 5.64}}, "run_times": ["r²SCAN+rVV10 relaxation, perturbation theory with a field and Allen–Feldman sums in our DFT code (99 atoms): 544 s on 16 vCPUs (AMD EPYC)."]}